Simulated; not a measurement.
{"formula": "Ba2GaNbO6", "space_group": "Fm-3m", "property": "doping limits", "method": {"name": "r²SCAN supercells of the charged native defects, at one k-point, relaxed in VASP, given their energies by single points in our DFT code, corrected for their size, and set against HSE06's band edges", "program": "VASP 6.6.1 for the supercells' structures, with our DFT code for their energies, our DFT code for the band edges and the permittivity, and pydefect 0.10.1 for the correction", "known_error": "Where two crystals' limits differed by 0.75 eV or more, the one with the lower value had reached the higher measured carrier density in 26 of 26 p-type pairs, mostly against three oxides, and 36 of 47 n-type ones, and in wide gaps the limits can be too hopeful by 0.7 eV or more. Those tests had VASP's energies for the supercells, and not our DFT code's. The cells weren't relaxed again in our DFT code, which would usually change the energies only slightly."}, "notes": ["A limit is the Fermi level at which the first of these native defects costs nothing, and says nothing of whether a dopant dissolves or is shallow.", "Aligned by the mean electrostatic potential, HSE06's valence-band top lies 0.77 eV below r²SCAN's, and its conduction-band bottom 0.34 eV above r²SCAN's, whose gap is 3.70 eV with the supercell's settings. HSE06 can make a gap this wide too narrow, and both limits too hopeful. In our tests the limits were up to 0.7 eV too hopeful in main-group oxides and nitrides, and the gaps fell shortest in salts, while those of titanates and a tantalate were about right. The chemical potentials are bounded by the crystal's competing phases, calculated in our DFT code with r²SCAN at 0 K, and by O₂ at 1000 K and 1 bar, with free energies from CODATA and the NIST-JANAF tables. Any lower form of its own formula is ignored.", "The remaining notes are on the crystal's structure and ground state.", "In a wide-gap oxide of Ti, V, Nb, Ta, Mo or W, the gap in r²SCAN is typically 0 to 15% below the measured edge of absorption, by our tests."], "values": {"host_band_gap_eV": 4.81, "p_type_limit_above_valence_band_eV": 1.86, "n_type_limit_below_conduction_band_eV": 0.8, "growth_for_these_limits": "the best for each doping"}, "structure": {"cell": {"a": 8.064}, "sites": [["Ba", "8c", 0.25, 0.25, 0.25], ["Ga", "4a", 0, 0, 0], ["Nb", "4b", 0.5, 0.5, 0.5], ["O", "24e", 0.2516, 0, 0]], "relaxed_in": "r²SCAN", "starting_structure": "a calculated one from the Alexandria database"}, "ground_state": {"method": "r²SCAN", "program": "our DFT code", "energy_above_hull_meV_per_atom": 0, "magnetic_order": "none"}, "notes_on_the_results": {"notes": ["The limits are from vacancies of Ba, Ga, Nb and O; interstitial Ba, Ga, Nb and O; the antisites O on Ba, O on Ga, O on Nb, Ba on O, Ga on O, Ga on Ba, Nb on O, Nb on Ba, Nb on Ga and Ga on Nb. Net charges are in brackets, with any spin. With its electrons paired, each is taken at its usual charges, or, if it has none, at growing charges of both signs, up to one that is too great for it, and beyond 4 only as far as its ions' full charges lead. Unpaired electrons are tried where one of those states has a level for them. A listed state needn't be the defect's stable one anywhere in the gap, and at a high charge may include carriers that the host traps beside it. The supercell has 60 atoms, and its images lie 9.9 Å apart. There, at one mean-value k-point, away from Γ, VASP relaxed 125 defect structures with PBEsol, and then, with r²SCAN, each defect's best at each charge that it held. A relaxation stops, often at its first step in the second functional, once it is predicted to gain under 4 meV more in the first or 8 meV in the second, and that gain is counted. One that runs out of steps may have up to 50 meV left. The size correction (after Kumagai and Oba) uses a static permittivity of 33.", "The formation energies and limits are from single points in our DFT code with r²SCAN, at the same k-point, on the structures that VASP relaxed in that functional. The elements' energies are our DFT code's too, as the chemical potentials are. The structures, the spins and the orbitals that decide which states count are VASP's. So are r²SCAN's own gap and band edges above.", "p-type limit: 1.86 eV, counted from the valence-band top into the gap. With the Fermi level there, Nb on Ga (2+) costs nothing. This is in the growth that favours p-type doping most, with chemical potentials, counted from the elements at 0 K, of −4.76 eV for Ba, −4.06 eV for Ga, −9.24 eV for Nb and −1.10 eV for O, in equilibrium with O₂ gas at 1000 K and 1 bar, solid Ba₃Ga₄O₉ from the Materials Project and solid Ba₄GaNbO₈ (structure by analogy). The limit depends on how stable solid Ba₄GaNbO₈ really is, for which only a predicted structure was used.", "In that growth, with the Fermi level at the valence-band top, the formation energies, in the order in which the donors would pin it, are −3.72 eV for Nb on Ga (2+), −2.10 eV for the O vacancy (2+), an uncertain amount for Ga on O (5+), an uncertain amount for Nb on O (7+), 0.32 eV for interstitial Ga (3+), 0.15 eV for Nb on Ga (+, spin 1/2), 0.74 eV for Nb on Ba (3+), an uncertain amount for interstitial Nb (5+), an uncertain amount for Nb on O (6+, spin 1/2), 1.64 eV for Ga on O (4+, spin 1/2), 2.19 eV for Ba on O (4+), 2.87 eV for Ga on O (3+), an uncertain amount for Nb on O (5+), 4.01 eV for interstitial Nb (4+, spin 1/2), 1.25 eV for the O vacancy (+, spin 1/2), 3.28 eV for Nb on Ba (2+, spin 1/2), 7.38 eV for Nb on O (4+, spin 1/2), 5.77 eV for Ba on O (3+, spin 1/2), 6.11 eV for interstitial Ba (3+, spin 1/2), 4.30 eV for interstitial Ga (2+, spin 1/2), 2.56 eV for Ga on Ba (+), 5.84 eV for O on Nb (2+, spin 1/2), 6.03 eV for Ga on O (2+, spin 1/2), 10.04 eV for Nb on O (3+), 6.70 eV for interstitial Ba (2+), 9.58 eV for Ba on O (2+), 5.28 eV for O on Ga (+), 13.07 eV for Nb on O (2+, spin 1/2), 6.88 eV for O on Nb (+, spin 2), 8.51 eV for interstitial Ga (+), 9.21 eV for Ga on O (+) and 16.50 eV for Nb on O (+, spin 1). Where an amount is called uncertain, the potentials at the distant atoms, on which its correction for the supercell's size is aligned, disagree among themselves. Nb on Ga (2+) has 6 O at 2.01 Å, where Ga had 6 O at 2.03 Å.", "n-type limit: 0.80 eV, counted from the conduction-band bottom into the gap. With the Fermi level there, Ga on Nb (2−) and the Ga vacancy (3−) cost nothing. This is in the growth that favours n-type doping most, with chemical potentials, counted from the elements at 0 K, of −2.54 eV for Ba, 0.00 eV for Ga, −2.32 eV for Nb and −3.67 eV for O, in equilibrium with elemental Ga, solid Ba₅Nb₄O₁₅ from the Materials Project and solid BaGa₄ from the Materials Project.", "In that growth, with the Fermi level at the conduction-band bottom, the formation energies, in the order in which the acceptors would pin it, are −1.59 eV for Ga on Nb (2−), −2.39 eV for the Ga vacancy (3−), −2.16 eV for the Nb vacancy (5−), −0.48 eV for the Ba vacancy (2−), an uncertain amount for O on Ga (5−), 0.89 eV for the Nb vacancy (4−, spin 1/2), 1.03 eV for O on Ba (4−), 3.67 eV for O on Nb (5−), 2.99 eV for O on Ba (3−, spin 1/2), 3.04 eV for O on Ga (3−), 2.57 eV for interstitial O (2−), 5.39 eV for O on Nb (4−, spin 1/2), 1.43 eV for Ga on Ba (−), 5.30 eV for Ga on O (3−), 2.12 eV for Ga on Nb (−, spin 1/2), 4.59 eV for O on Ba (2−), 5.48 eV for Ga on O (2−, spin 1/2), 8.34 eV for O on Nb (3−), 6.28 eV for O on Ga (2−, spin 1/2), 12.06 eV for Nb on O (3−), 4.18 eV for interstitial O (−, spin 1/2), 9.97 eV for Nb on O (2−, spin 1/2), 10.51 eV for O on Nb (2−, spin 1/2), 11.72 eV for Ba on O (2−), 5.95 eV for Ga on O (−, spin 1), 7.89 eV for O on Ba (−, spin 1/2), 9.77 eV for O on Ga (−), 10.37 eV for Nb on O (−) and 13.88 eV for O on Nb (−, spin 1). Where an amount is called uncertain, the potentials at the distant atoms, on which its correction for the supercell's size is aligned, disagree among themselves. Where a defect costs more at a greater charge, by these energies it never takes that charge with the Fermi level in the gap. For O on Ga (4−) and O on Nb (7−) there is only a rough estimate from PBEsol, by which each would pin the Fermi level later. Ga on Nb (2−) has 6 O at 2.04 Å, where Nb had 6 O at 2.00 Å.", "O on Ba (2+), O on Ba (+), O on Ga (3+), O on Ga (2+) and O on Nb (3+) are left out, since each doesn't hold that charge here, and takes electrons from the valence band or from distant atoms. Ba on O (4−), Ba on O (−), Ba on O (3−), Ga on Nb (4−) and Ga on Nb (3−) are left out, since each doesn't hold that charge here, and gives electrons to the conduction band or to distant atoms. Whether a defect holds a charge was tested only in PBEsol or r²SCAN, so a state that is left out might be held with the Fermi level between r²SCAN's band edge and HSE06's. One of the runs for O on Ba (4−) gave no usable energy, so a cheaper form may have been missed."]}, "run_times": {"this_property": ["Our DFT code, r²SCAN single point (10 atoms, 4×4×4 k-mesh): 5 s on 4 vCPUs (Intel Xeon).", "Our DFT code, HSE06 single point with band energies (10 atoms, 4×4×4 k-mesh, bands at 1 k-point): 11 s on 16 vCPUs (AMD EPYC).", "Our DFT code, r²SCAN single point with band energies (10 atoms, 5×5×5 k-mesh, bands at 4 k-points): 5 s on 4 vCPUs (Intel Xeon).", "Our DFT code, r²SCAN DFPT Γ-point phonons, permittivity and Born charges with their ground state (10 atoms, 4×4×4 k-mesh, further k-points of its own for the field's response): 54 s on 4 vCPUs (Intel Xeon).", "pydefect, finite-size charge corrections, 193 runs: 2 to 6 s each on 4 vCPUs, summing to 7.8 min.", "Our DFT code, r²SCAN single point, 62 runs (1 k-point): from 11 s (60 atoms, charged cell) to 2.0 min (60 atoms, spin-polarised, charged cell) on 4 vCPUs (Intel Xeon), summing to 55 min.", "Its runs, timed or not, include those on the perfect crystal, and any on an element, but not those behind its hull of competing phases."]}}